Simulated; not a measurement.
{"formula": "MnO(OH)", "space_group": "Pnma", "property": "electronic permittivity and Born charges", "method": {"name": "HSE06 perturbation theory, with the ions held, on the structure from r²SCAN+U (U = 1.7 eV on Mn), in its magnetic order and averaged over that order's domains", "program": "dft", "known_error": "In our tests of HSE06 on 15 magnetic insulators, beside four in which it gave no value or didn't finish, the electronic permittivity was typically 6% from the measured one, and no crystal's mean error was much over 10%, except in two compounds of Eu, whose values were 20 and 51% too high, but no tested crystal was molecular or hydrogen-bonded."}, "notes": ["The indices and the reflectance, at normal incidence, hold well below the gap and above the vibrations, and the polarisability is by Clausius and Mossotti's relation. A single permittivity is a mean over directions, and the single index and the reflectance follow from the mean electronic permittivity. The principal indices are listed lowest first, and the birefringence is their spread.", "Tensors have x along a and y in the plane of a and b, and a Born tensor is that of the atom at its site's listed position, with a row for each direction of the field. An element's sites are numbered in the structure's order.", "The structure's stability wasn't tested in HSE06.", "The remaining notes are on the crystal's structure and ground state.", "In our tests on oxides, the gap in r²SCAN with a U missed measured ones by 0.5 eV on average, and was about as often too wide as too narrow.", "r²SCAN+U can choose the wrong magnetic order, or give one to a crystal that really has none."], "caution": "The crystal's structure or ground state is in some doubt; see the notes after the results.", "values": {"electronic_permittivity": 4.28, "refractive_index": 2.07, "principal_refractive_indices": [1.884, 2.01, 2.289], "birefringence": 0.405, "reflectance_below_the_gap": 0.121, "electronic_polarisability_Å3_per_formula_unit": 4.41, "electronic_permittivity_tensor": [[3.55, 0, 0], [0, 5.24, 0], [0, 0, 4.04]], "born_charges_e": [{"site": "Mn", "mean": 3.14, "tensor": [[2.62, 0, -0.03], [0, 4.37, 0], [-0.12, 0, 2.41]]}, {"site": "O1", "mean": -2.14, "tensor": [[-1.51, 0, 0.29], [0, -2.74, 0], [0.21, 0, -2.16]]}, {"site": "O2", "mean": -1.78, "tensor": [[-1.56, 0, -0.05], [0, -1.8, 0], [-0.25, 0, -1.97]]}, {"site": "H", "mean": 0.78, "tensor": [[0.45, 0, 0.32], [0, 0.17, 0], [0.71, 0, 1.72]]}]}, "measured": ["Measured on MnOOH (manganite, P21/c): refractive index 2.24 (at 589 nm).", "Measured on MnO(OH) (manganite, P21/c): refractive index 2.25 (at 589 nm).", "Measured on MnO(OH) (manganite, P21/c): refractive index 2.24 (at 589 nm, anisotropic crystal).", "Measured on MnO(OH) (manganite, P21/c): size of the birefringence 0.29 (single crystal, at 589 nm).", "Measured on MnO(OH) (manganite, P21/c): size of the birefringence 0.28 (at 589 nm)."], "structure": {"cell": {"a": 10.763, "b": 2.882, "c": 4.565}, "sites": [["Mn", "4c", 0.1408, 0.25, 0.0531], ["O", "4c", 0.3132, 0.25, 0.8022], ["O", "4c", 0.4284, 0.25, 0.3075], ["H", "4c", 0.3934, 0.25, 0.1034]], "relaxed_in": "r²SCAN+U (U = 1.7 eV on Mn)", "starting_structure": "a measured one from the Crystallography Open Database"}, "ground_state": {"method": "r²SCAN+U", "program": "dft", "energy_above_hull_meV_per_atom": 0, "magnetic_order": "antiferromagnetic"}, "notes_on_the_results": {"notes": ["The remaining notes are on the crystal's structure and ground state.", "In its magnetic order, a distortion strains the crystal by up to 0.4%, which is averaged out in the structure that is given."]}, "run_times": {"this_property": ["HSE06 single point (32 atoms, 18 k-points, spin-polarised): 4.3 min on 16 vCPUs (Intel Xeon).", "HSE06 DFPT permittivity and Born charges with their ground state (32 atoms, 18 k-points, further k-points of its own for the field's response, spin-polarised): 9.2 min on 32 vCPUs (Intel Xeon).", "Together these used 6.1 vCPU-hours."]}}